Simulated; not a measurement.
{"material": "amorphous SiO₂/largely crystalline HfO₂ with an oxide layer of 75% Sc and 25% Ge", "family": "dipole layers between amorphous silica and largely crystalline hafnia", "design": {"dopant": "Ge", "codopant": "Sc", "share": 75}, "added_cations_1e14_per_cm2": {"Ge": 1.81, "Sc": 5.44}, "method": "Learned potentials made this structure. NEP89 quenched the two films, and PET-MAD relaxed them, and then, with every mass set to 25 u, melted the middle of the stack at 5000 K, held it at 3200 K for 4.5 ps, cooled it to 1400 K in 9 ps and then to 100 K, and relaxed it. r²SCAN at 500 eV (PAW, Γ point, dipole correction) then relaxed it for up to 12 steps, towards 0.12 eV/Å. Atoms tagged 0 stayed where the potentials put them, and those tagged 2 moved as one body. The undoped stacks' and crystalline oxides' values were calculated beforehand in the DFT code, with the same PAW files. A threshold shift is the vacuum step of a blank, which is the same stack with a layer of HfO₂, less this stack's.", "check_against_measurements": "This method missed its check: for six elements, differences between mean shifts were 0.32 V off, where 0.25 was allowed and predicting no change gives 0.44. That supports a large change's direction, and not its size. The other quantities are unchecked. No measured shift was compared for Ge. Measured with Sc alone, in other stacks: −0.05 V for a whole film of its oxide, with fixed charge taken out (Adachi et al., ECS Transactions 11(4), 157, 2007).", "limits": "There is no silicon channel, gate metal or fixed charge, and the layer was put at the interface by hand. The potentials have no explicit long-range electrostatics. PET-MAD's energies favour large dipoles more than r²SCAN's do, so it probably exaggerates differences between layers. The slab's free faces can set its gap. The melt's height is fixed by an assumed volume for each oxide, which the added thickness mostly repeats.", "note": "This is one small glass. Its step scatters from glass to glass by 0.6 to 1.2 V, depending on the layer, so only the mean of many is a prediction. A state's shares are as the DFT code divides it among the atoms, and another division would give other shares.", "zero_of_the_shifts": "The blank only adds HfO₂ to HfO₂, which should shift nothing, yet its vacuum step lies 0.26 ± 0.05 V from that of the stack with no layer, for an unknown cause. So the zero of these shifts is unsure by about that much, and those from the blank were mostly more negative than the measured ones. This layer's mean shift is negative from the blank and positive from the stack with no layer, so the calculation doesn't show which way it moves a threshold.", "threshold_shift_of_all_cells_V": {"mean": -0.05, "standard_error": 0.074, "cells": 128, "mean_from_the_stack_with_no_layer": 0.215}, "r2SCAN": {"vacuum_step_hafnia_less_silica_eV": -2.26, "slab_gap_eV": 3.817, "highest_filled_state_shares": {"O": 0.94, "Si": 0.03, "Hf": 0.0, "Sc": 0.03, "Ge": 0.0}, "lowest_empty_state_shares": {"O": 0.39, "Si": 0.0, "Hf": 0.58, "Sc": 0.03, "Ge": 0.01}, "threshold_shift_V": 0.76, "largest_force_left_eV_per_angstrom": 0.082, "dopants": {"Ge": {"effective_coordination_number": 3.99, "oxygen_bond_angstrom": 1.758, "share_of_its_oxygens_on_Si": 0.38, "share_of_its_oxygens_on_Hf": 0.5}, "Sc": {"effective_coordination_number": 4.72, "oxygen_bond_angstrom": 2.043, "share_of_its_oxygens_on_Si": 0.5, "share_of_its_oxygens_on_Hf": 0.69}}, "Si_O_Si_bridges": 39, "oxygens_on_one_Si": 19, "O_O_bonds": 0}, "structure_from_the_learned_potentials": {"cell_angstrom": [10.5, 10.5, 29.0], "elements": "O Si O O O O Si O O O Si O O O Si O O Si O Si O Si O O O Si O Si Si O Si Si O O O O Si O O O O O Si O O O O O Si Si Si Si O O O O O O O O Si O O Si Si Si O O Si O Si O O Hf O Hf Hf Hf Hf O Hf O Hf Hf O O Hf O Hf O Hf O Hf O O Hf O O O Hf O Hf O O O O O O O O O O Hf O O O O O O O O O O O Hf Hf Hf O Hf O O Hf O O O O Hf O Hf O Hf O O O O O Sc Sc O Sc Ge O Sc O O O O Ge O Sc O Sc O O O", "tags": "010100001001101001000101011101000010001111011110110101011011111010010011112211221221121212112222111112212221122121222111122212211112121112222121111111111111111111111", "positions_angstrom": [[2.121, 7.28, 5.307], [6.375, 8.179, 9.961], [10.264, 1.556, 8.042], [3.243, 3.286, 11.883], [2.691, 8.242, 7.796], [8.355, 8.876, 6.861], [4.831, 10.38, 6.19], [0.05, 10.174, 6.081], [7.885, 1.459, 10.176], [6.27, 8.581, 8.429], [0.687, 0.964, 6.818], [2.873, 6.648, 11.73], [1.405, 2.512, 10.076], [10.127, 7.461, 5.678], [1.256, 6.746, 11.479], [0.096, 8.623, 8.094], [5.405, 4.219, 6.457], [6.322, 5.32, 9.929], [1.073, 3.748, 7.647], [0.381, 2.865, 8.801], [3.674, 9.359, 5.612], [8.298, 9.758, 13.814], [3.021, 3.514, 5.784], [8.387, 0.204, 12.502], [0.8, 4.905, 5.323], [7.285, 0.409, 11.264], [3.065, 3.096, 14.98], [2.569, 1.971, 11.099], [0.868, 6.426, 5.89], [5.753, 5.079, 11.42], [1.425, 3.586, 6.071], [3.498, 0.993, 8.413], [4.831, 1.484, 5.716], [4.603, 10.494, 7.783], [7.163, 4.016, 9.455], [6.742, 6.724, 6.7], [9.913, 8.779, 6.631], [4.023, 2.496, 8.015], [3.423, 1.027, 10.038], [3.848, 5.41, 13.965], [8.884, 5.282, 13.684], [6.889, 10.009, 14.563], [6.857, 8.356, 6.943], [5.033, 7.579, 12.996], [5.978, 0.939, 12.023], [9.613, 3.489, 9.559], [7.156, 6.751, 10.081], [1.055, 6.288, 7.509], [10.374, 4.668, 13.157], [4.912, 6.585, 14.244], [1.317, 7.613, 8.399], [3.76, 7.118, 17.086], [0.813, 2.128, 5.668], [0.596, 7.855, 12.419], [2.126, 0.716, 7.561], [3.233, 9.212, 12.116], [8.11, 3.46, 11.817], [6.137, 9.443, 5.947], [1.857, 9.745, 14.381], [1.211, 7.176, 9.924], [3.973, 7.833, 11.786], [7.821, 4.516, 19.965], [4.275, 0.029, 14.208], [5.452, 5.758, 7.07], [8.212, 3.075, 10.26], [3.242, 7.932, 6.279], [4.287, 6.706, 6.463], [4.843, 7.992, 10.454], [4.372, 2.923, 6.472], [5.309, 5.519, 8.677], [2.92, 10.267, 13.294], [2.515, 6.244, 16.364], [0.898, 9.838, 20.09], [7.276, 1.64, 17.283], [2.519, 3.391, 21.672], [4.27, 4.806, 22.158], [5.515, 9.506, 15.994], [0.733, 0.982, 17.632], [4.269, 10.053, 22.171], [6.024, 5.918, 21.878], [6.097, 9.161, 19.405], [9.518, 3.388, 21.676], [0.769, 4.803, 22.158], [2.635, 9.385, 19.046], [10.134, 7.411, 15.649], [2.519, 0.666, 21.875], [8.342, 6.679, 15.062], [4.268, 8.679, 23.643], [9.682, 9.124, 19.38], [7.766, 3.43, 23.631], [1.695, 4.372, 15.953], [9.624, 10.26, 14.621], [9.52, 2.137, 23.26], [2.519, 8.639, 21.688], [4.266, 3.434, 23.629], [0.77, 10.051, 22.171], [4.514, 8.65, 17.632], [9.359, 0.572, 18.458], [0.261, 5.189, 17.211], [9.42, 5.149, 18.7], [4.201, 4.634, 20.051], [7.771, 4.803, 22.161], [0.769, 6.237, 23.689], [7.87, 9.73, 20.098], [4.27, 0.994, 23.688], [6.017, 3.393, 21.674], [6.017, 8.641, 21.688], [0.626, 9.313, 17.703], [4.158, 2.231, 19.267], [0.77, 0.993, 23.69], [0.772, 3.432, 23.629], [8.009, 1.964, 15.474], [2.52, 7.384, 23.267], [0.634, 4.638, 19.932], [7.775, 6.237, 23.692], [9.519, 0.66, 21.88], [6.022, 0.666, 21.878], [7.247, 1.866, 19.52], [2.606, 7.494, 18.362], [2.662, 3.577, 17.605], [9.819, 7.207, 18.812], [9.521, 5.916, 21.874], [9.518, 8.637, 21.687], [4.27, 6.238, 23.687], [2.437, 3.52, 19.584], [7.768, 10.051, 22.173], [6.02, 2.141, 23.259], [8.501, 8.163, 13.7], [5.816, 3.428, 19.578], [6.738, 7.336, 19.084], [5.516, 3.234, 13.678], [2.52, 2.142, 23.257], [2.712, 0.463, 17.747], [2.518, 5.918, 21.873], [0.884, 2.05, 19.335], [6.94, 7.898, 16.242], [9.197, 2.276, 19.793], [7.77, 0.992, 23.693], [9.521, 7.384, 23.267], [0.77, 8.679, 23.643], [6.021, 7.386, 23.269], [4.303, 9.86, 20.026], [7.765, 8.678, 23.645], [5.96, 3.14, 17.575], [0.586, 2.248, 16.112], [6.408, 5.963, 14.46], [6.913, 4.524, 12.868], [4.049, 2.142, 17.228], [7.123, 9.397, 10.709], [5.868, 1.266, 13.93], [6.599, 6.662, 17.5], [4.957, 6.023, 17.451], [9.8, 1.825, 14.605], [4.402, 7.609, 15.475], [5.454, 1.08, 16.17], [0.457, 5.337, 11.78], [0.888, 5.117, 14.341], [3.817, 3.704, 13.5], [8.003, 5.698, 17.075], [0.78, 7.197, 17.27], [10.336, 3.065, 13.232], [0.32, 8.604, 14.142], [6.658, 10.154, 17.704], [9.087, 3.174, 18.09], [2.293, 1.028, 12.425]]}, "structure_after_r2SCAN": {"cell_angstrom": [10.5, 10.5, 29.0], "elements": "O Si O O O O Si O O O Si O O O Si O O Si O Si O Si O O O Si O Si Si O Si Si O O O O Si O O O O O Si O O O O O Si Si Si Si O O O O O O O O Si O O Si Si Si O O Si O Si O O Hf O Hf Hf Hf Hf O Hf O Hf Hf O O Hf O Hf O Hf O Hf O O Hf O O O Hf O Hf O O O O O O O O O O Hf O O O O O O O O O O O Hf Hf Hf O Hf O O Hf O O O O Hf O Hf O Hf O O O O O Sc Sc O Sc Ge O Sc O O O O Ge O Sc O Sc O O O", "tags": "010100001001101001000101011101000010001111011110110101011011111010010011112211221221121212112222111112212221122121222111122212211112121112222121111111111111111111111", "positions_angstrom": [[2.121, 7.28, 5.307], [6.415, 8.14, 9.939], [10.264, 1.556, 8.042], [3.264, 3.278, 11.813], [2.691, 8.242, 7.796], [8.355, 8.876, 6.861], [4.831, 10.38, 6.19], [0.05, 10.174, 6.081], [7.881, 1.391, 10.014], [6.27, 8.581, 8.429], [0.687, 0.964, 6.818], [2.922, 6.615, 11.694], [1.41, 2.501, 10.059], [10.127, 7.461, 5.678], [1.313, 6.756, 11.439], [0.096, 8.623, 8.094], [5.405, 4.219, 6.457], [6.34, 5.294, 9.898], [1.073, 3.748, 7.647], [0.381, 2.865, 8.801], [3.674, 9.359, 5.612], [8.355, 9.751, 13.67], [3.021, 3.514, 5.784], [8.416, 0.266, 12.403], [0.8, 4.905, 5.323], [7.305, 0.375, 11.14], [3.125, 3.04, 14.89], [2.576, 1.961, 11.064], [0.868, 6.426, 5.89], [5.782, 5.048, 11.389], [1.425, 3.586, 6.071], [3.498, 0.993, 8.413], [4.831, 1.484, 5.716], [4.603, 10.494, 7.783], [7.17, 3.987, 9.42], [6.742, 6.724, 6.7], [9.913, 8.779, 6.631], [4.023, 2.496, 8.015], [3.428, 1.004, 10.032], [3.881, 5.364, 13.883], [8.926, 5.259, 13.505], [6.95, 9.982, 14.416], [6.857, 8.356, 6.943], [5.086, 7.57, 12.906], [5.981, 0.891, 11.87], [9.612, 3.47, 9.577], [7.19, 6.71, 10.049], [1.055, 6.288, 7.509], [10.421, 4.68, 12.961], [4.948, 6.541, 14.122], [1.317, 7.613, 8.399], [3.775, 7.096, 16.909], [0.813, 2.128, 5.668], [0.668, 7.834, 12.417], [2.126, 0.716, 7.561], [3.23, 9.187, 12.05], [8.044, 3.254, 11.78], [6.137, 9.443, 5.947], [1.944, 9.76, 14.361], [1.264, 7.271, 9.929], [3.999, 7.822, 11.721], [7.755, 4.57, 19.702], [4.372, -0.011, 14.075], [5.452, 5.758, 7.07], [8.195, 2.997, 10.196], [3.242, 7.932, 6.279], [4.287, 6.706, 6.463], [4.874, 7.982, 10.402], [4.372, 2.923, 6.472], [5.309, 5.519, 8.677], [2.975, 10.258, 13.228], [2.524, 6.204, 16.213], [0.856, 9.843, 19.816], [7.282, 1.664, 17.022], [2.482, 3.386, 21.398], [4.232, 4.8, 21.884], [5.512, 9.505, 15.767], [0.718, 0.959, 17.29], [4.232, 10.047, 21.898], [5.986, 5.912, 21.604], [6.073, 9.2, 19.14], [9.481, 3.382, 21.402], [0.732, 4.798, 21.884], [2.614, 9.432, 18.77], [10.148, 7.378, 15.493], [2.482, 0.66, 21.602], [8.38, 6.677, 14.876], [4.231, 8.674, 23.369], [9.648, 9.137, 19.092], [7.728, 3.425, 23.357], [1.656, 4.348, 15.764], [9.665, 10.28, 14.499], [9.483, 2.132, 22.986], [2.481, 8.634, 21.414], [4.228, 3.428, 23.355], [0.733, 10.046, 21.898], [4.549, 8.647, 17.439], [9.335, 0.572, 18.115], [0.242, 5.168, 16.999], [9.398, 5.166, 18.498], [4.163, 4.622, 19.787], [7.734, 4.798, 21.888], [0.732, 6.232, 23.415], [7.853, 9.772, 19.833], [4.232, 0.989, 23.414], [5.979, 3.388, 21.4], [5.98, 8.635, 21.414], [0.635, 9.297, 17.43], [4.154, 2.228, 18.984], [0.733, 0.988, 23.416], [0.735, 3.426, 23.355], [7.95, 1.993, 15.151], [2.482, 7.379, 22.993], [0.604, 4.596, 19.686], [7.738, 6.232, 23.418], [9.482, 0.655, 21.606], [5.984, 0.66, 21.604], [7.25, 1.889, 19.238], [2.627, 7.522, 18.156], [2.644, 3.586, 17.377], [9.834, 7.21, 18.593], [9.483, 5.91, 21.6], [9.48, 8.632, 21.413], [4.232, 6.233, 23.413], [2.44, 3.458, 19.327], [7.731, 10.046, 21.9], [5.982, 2.136, 22.985], [8.568, 8.167, 13.529], [5.802, 3.438, 19.299], [6.789, 7.398, 18.838], [5.547, 3.203, 13.586], [2.483, 2.136, 22.984], [2.697, 0.492, 17.45], [2.481, 5.912, 21.599], [0.858, 2.009, 19.017], [6.952, 7.9, 16.017], [9.226, 2.252, 19.506], [7.732, 0.987, 23.419], [9.484, 7.378, 22.993], [0.732, 8.673, 23.369], [5.984, 7.381, 22.995], [4.265, 9.887, 19.77], [7.727, 8.672, 23.371], [5.961, 3.174, 17.305], [0.526, 2.283, 15.819], [6.439, 5.917, 14.345], [6.963, 4.462, 12.798], [4.057, 2.197, 16.892], [7.205, 9.325, 10.698], [6.014, 1.265, 13.773], [6.614, 6.678, 17.279], [4.983, 6.016, 17.283], [9.755, 1.851, 14.283], [4.392, 7.576, 15.318], [5.492, 1.103, 15.947], [0.468, 5.365, 11.595], [0.95, 5.128, 14.124], [3.862, 3.67, 13.41], [8.02, 5.711, 16.863], [0.809, 7.159, 17.096], [10.417, 3.081, 12.965], [0.39, 8.635, 14.094], [6.667, 10.175, 17.456], [9.06, 3.196, 17.841], [2.319, 1.026, 12.401]]}, "run_times": ["melt and quench of 2 cells with the learned potential PET-MAD, 64 runs (165 atoms): 1,991 to 5,880 s each on 4 vCPUs (AMD EPYC, Intel Xeon).", "r²SCAN relaxation, 128 runs (165 atoms): 129 to 1,307 s each on 16 vCPUs (AMD EPYC, Intel Xeon).", "HSE06 single point, 4 runs (165 atoms): 437 to 1,139 s each on 16 vCPUs (AMD EPYC, Intel Xeon)."]}